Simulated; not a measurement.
{"fragment": "chd", "formula": "C6H8", "covered_by": "CO*, 6 in the cell, or 5.8 a nm²", "abbreviations": {"chd": "1,3-cyclohexadiene, C6H8"}, "face": "Ir(111)", "about": "Part of a network of reactions for the thermal atomic layer deposition of Ir on itself. The slab was cut from the crystal at rev-vdW-DF2's lattice (a = 3.859 Å), and is 11.1 Å thick, with its lowest 67% of atoms held. In rev-vdW-DF2's tests of this slab with Cl, CO and an adatom, a finer k-mesh than the energies' moved an energy of adsorption by up to 0.02 eV (1.0%), a wider cell (where the site was the same) by 0.05 eV (2.3%), and more held layers by 0.06 eV (2.9%), where the percentages are of those energies' mean size.", "method": "Plane-wave PAW DFT in our DFT code. rev-vdW-DF2 made the structures and vibrations, from starts that learned potentials proposed, and r²SCAN+rVV10, optB88-vdW and RPBE are single points on those structures. optB88-vdW is close kin to rev-vdW-DF2, so their agreement shows little. RPBE has no dispersion, so it binds large fragments too weakly, to the slab and to each other. A star marks what is adsorbed. Energies are electronic, with no zero-point energy unless they say so. PET-MAD ran with D3 dispersion. The slab is Ir96, with its lowest 64 atoms held, in a cell of 1.03 nm² by 27.5 Å, with a dipole correction. Its k-mesh is 2×2 shifted for structures and 3×3 shifted for energies, which are extrapolated from a Gaussian smearing of 0.2 eV. Each energy had a search for lower electronic states. rev-vdW-DF2's also tested for a magnet, and the other methods have spin only where it found one. In a bond or a structure the slab's atoms are marked (s) and the layer's (l), and z is from the slab's highest atom under the layer alone. Atoms count as bonded within 1.22 times the sum of their covalent radii plus 0.1 Å, and hollows of different stacking aren't told apart. Wavenumbers are with the slab held still, so by the reduced mass the stretch of a bond to one of its atoms is too low, by up to about half where that atom is much the lighter. The layer is held still too, so the stretch of a heavy atom's bond to one of its light atoms can be several times too low. The layer's copies are spectators, and whatever the equation names is added to them. Every structure has that same count, which stay whole on the slab but are arranged anew, and its energy is taken against the layer alone, as its own search arranged it, which needn't be the lowest way. What is added can squeeze the spectators into the rest of a small cell, which can cost more than on a wide face at this coverage. Only a metal atom that is added, bare or in a complex, may bond to spectators, and not if one of its ligands is their like. Any other bond to one counts as another species, and so as another step. Whether such a layer would form, or last at a process's temperature, isn't tested here.", "the_layer_alone_in_rev-vdW-DF2": {"copies_by_their_bonds": {"C to 1 Ir": 6}}, "known_errors": ["Against 9 binding energies of H, O and small molecules on Ru, Rh and Ir, derived from measurements, the mean absolute error was 0.33 eV (29% of the mean size) in rev-vdW-DF2, 0.49 (43%) in r²SCAN+rVV10, 0.33 (29%) in optB88-vdW and 0.29 (25%) in RPBE. In rev-vdW-DF2, all of them were too strong. RPBE's error is mostly that of NH₃ and two alkanes, which it binds too weakly or not at all. In rev-vdW-DF2, 7 differences between them of over 0.2 eV (0.61 on average) were 25% off, and 100% had the right sign. So rev-vdW-DF2 missed our pass mark (0.2 eV and 25%, with differences under 50% off and 85% right in sign). Trends between faces are barely tested. No measured case had a halogen, a precursor or a large ligand, or was on Mo or a compound.", "That check is of clean faces. Among spectators only two values were checked, water's binding among O on Ru and CO's barrier to burning among O on Rh (with 0.44 of a layer, against the measured 0.5), and the mean absolute error was 0.18 eV (20% of the mean size) in rev-vdW-DF2, 0.33 (37%) in r²SCAN+rVV10, 0.18 (21%) in optB88-vdW and 0.27 (30%) in RPBE. These are too few for a pass.", "A lower arrangement may exist. A fragment that is no step's reactant has seldom had such a start.", "Of 161 random states and tops on covered faces, a search twice as long from another seed found one lower by over 0.1 eV for 29 (18%), by 1.12 eV at most, and only a higher one for 25. It found one for 1 of the 2 that had none.", "In 14 random cases with no spin in the narrower cells, VASP's r²SCAN+rVV10 gave the saddles' heights over their two ends within 0.008 eV of this program's on average (1.0% of their mean size), and 0.04 eV at worst."], "search": "The learned potential PET-MAD relaxed 72 starts, and then 32 changes to the lowest. Some were set aside, as it broke up (3 starts). Another learned potential relaxed the lowest again. DFT relaxed 3 of the proposed structures.", "reaction": "chd(g) → chd*", "its_energy_eV": {"covered": {"rev-vdW-DF2": -1.84, "r²SCAN+rVV10": -2.33, "optB88-vdW": -1.72, "RPBE": 0.55, "range": "2.88 eV, 179% of their mean size (0.61 eV without RPBE)", "signs": "differ, but only by RPBE's"}, "clean": {"rev-vdW-DF2": -2.53, "r²SCAN+rVV10": -2.96, "optB88-vdW": -2.38, "RPBE": -0.81}}, "rise_from_the_clean_face_eV": {"rev-vdW-DF2": 0.69, "r²SCAN+rVV10": 0.64, "optB88-vdW": 0.66, "RPBE": 1.36, "range": "0.72 eV, 86% of their mean size (0.05 eV without RPBE)", "signs": "agree"}, "in_rev-vdW-DF2": {"bonded": "C to 1 Ir (×4)", "bonded_on_the_clean_face": "C to 1 Ir (×4)", "bonds_to_the_slab_Å": {"C1–Ir(s)": [2.23], "C3–Ir(s)": [2.16], "C5–Ir(s)": [2.17], "C13–Ir(s)": [2.2]}, "own_bonds_Å": {"C1–C3": 1.47, "C3–C5": 1.5, "C5–C7": 1.53, "C7–C10": 1.52, "C1–C13": 1.43, "C10–C13": 1.51}, "bader_charge_e": -0.02, "bader_charges_e": {"C1": -0.09, "C3": -0.08, "C5": -0.08, "C7": 0.05, "C10": 0.04, "C13": -0.07}, "work_function_eV": {"the_layer_alone": 6.11, "with_it": 5.39}, "wavenumbers_cm-1": "120 141 186 233 247 349 404 442 519 540 594 723 820 840 870 878 895 943 960 977 1050 1071 1075 1131 1142 1192 1234 1291 1310 1320 1353 1369 1402 1412 2599 2885 2957 2957 2993 2997 3017 3031", "to_the_nearest_spectators_Å": ["H4–O(l) 2.34", "H6–C(l) 2.41", "H11–C(l) 2.68"], "structure_Å": "C1 0.00 0.00 1.94; H2 0.11 -1.07 2.16; C3 1.23 0.80 1.87; H4 2.03 0.42 2.52; C5 0.99 2.28 1.92; H6 1.94 2.77 2.17; C7 -0.09 2.68 2.91; H8 -0.22 3.77 2.95; H9 0.27 2.38 3.91; C10 -1.43 2.00 2.65; H11 -2.02 2.64 1.93; H12 -2.05 1.97 3.56; C13 -1.29 0.60 2.10; H14 -2.10 -0.09 2.37; Ir(s) -0.90 0.43 -0.05; Ir(s) 1.84 0.48 -0.18; Ir(s) 0.52 2.82 -0.13; O(l) 4.31 0.75 2.93; C(l) 1.92 5.15 1.82; C(l) -4.68 2.92 1.82"}, "run_times": ["a search for a fragment's layers with the learned potential PET-MAD (136 atoms): 3,047 s on 16 vCPUs (AMD EPYC).", "anneals by molecular dynamics, and relaxations with a learned potential, and not DFT (108 atoms): 97 s on one shared H100.", "relaxations with a learned potential, and not DFT, 2 runs (108 to 122 atoms): 1 to 2 s each on one shared H100.", "rev-vdW-DF2 relaxation of a slab in our DFT code, 8 runs (108 to 122 atoms): 97 to 234 s each on 16 vCPUs (AMD EPYC, Intel Xeon).", "rev-vdW-DF2 single point on a slab in our DFT code, with a search for lower electronic states, 3 runs (108 to 122 atoms): 54 to 1,283 s each on 16 vCPUs (AMD EPYC, Intel Xeon).", "a search for a fragment's poses with the learned potential PET-MAD (110 atoms): 284 s on 16 vCPUs (AMD EPYC).", "a search for a fragment's poses among spectators with the learned potential PET-MAD (122 atoms): 642 s on 16 vCPUs (Intel Xeon).", "r²SCAN+rVV10 single point on a slab in our DFT code, with a search for lower electronic states, 2 runs (108 to 122 atoms): 230 to 307 s each on 16 vCPUs (AMD EPYC).", "optB88-vdW single point on a slab in our DFT code, with a search for lower electronic states, 2 runs (108 to 122 atoms): 79 to 83 s each on 16 vCPUs (AMD EPYC).", "RPBE single point on a slab in our DFT code, with a search for lower electronic states, 2 runs (108 to 122 atoms): 45 to 59 s each on 16 vCPUs (AMD EPYC, Intel Xeon).", "rev-vdW-DF2 force constants of an adsorbate by finite differences in our DFT code, 3 runs (122 atoms): 677 to 728 s each on 16 vCPUs (AMD EPYC, Intel Xeon)."]}